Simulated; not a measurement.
{"formula": "Ca4GdO(BO3)3", "space_group": "Cm", "property": "the electronic and static permittivities, Born charges and optical vibrations at Γ", "method": {"name": "the dielectric response, starting from the crystal as relaxed in r²SCAN+D4", "program": "our DFT code", "run_in": "r²SCAN+D4, with HSE06's ε∞", "as_run": ["Our DFT code calculated the vibrations at Γ and the Born charges in r²SCAN+D4, from the forces and the Berry phases with atoms moved, for the relaxed crystal, in its magnetic order. Perturbation theory here doesn't take that functional with spin, so the electronic permittivity is HSE06's, on the same structure. In our tests HSE06's electronic permittivity was 5% below the measured one in MnO, and 7 to 25% below PBEsol+U's in four oxides."], "by_quantity": ["birefringence: HSE06, on the structure from r²SCAN+D4, of the electrons alone, at long wavelengths; in size", "electronic permittivity: HSE06, on the structure from r²SCAN+D4", "refractive index: HSE06, on the structure from r²SCAN+D4, of the electrons alone, at long wavelengths"], "in_general": "Perturbation theory gives the electronic permittivity and, except in most magnets, the Born charges. Where it can't take the ground state's functional, another stands in. Harmonic vibrations give the ions' part. Against measurements, r²SCAN's electronic permittivity was typically 5% off (HSE06's 2%), at worst 31% high or 66% low, and the top frequency 3%. Across 120 crystals, r²SCAN's static permittivity was typically 4% off below 20, and 21% above. Our DFT code gives the electrons' response and force constants. A repeat uses VASP. Our own scripts take slopes where runs give only forces or Berry phases, impose symmetry and sum rules, find the modes, and apply Gonze and Lee's formulas."}, "notes": ["Our DFT code calculated the vibrations at Γ and the Born charges in r²SCAN+D4, from the forces and the Berry phases with atoms moved, for the relaxed crystal, in its magnetic order. Perturbation theory here doesn't take that functional with spin, so the electronic permittivity is HSE06's, on the same structure. In our tests HSE06's electronic permittivity was 5% below the measured one in MnO, and 7 to 25% below PBEsol+U's in four oxides."], "values": {"electronic_permittivity": "2.92 (in HSE06, on the structure from r²SCAN+D4)", "static_permittivity": 10.2, "refractive_index": "1.709 (in HSE06, on the structure from r²SCAN+D4)", "birefringence": "0.036 (in HSE06, on the structure from r²SCAN+D4)", "lowest_optical_vibration_at_Γ_in_cm⁻¹": "42 (in r²SCAN+D4)", "highest_vibration_at_Γ_without_the_longitudinal_shift_in_cm⁻¹": "1356 (in r²SCAN+D4)", "highest_vibration_at_Γ_with_the_longitudinal_shift_in_cm⁻¹": 1367}, "structure": {"cell": {"a": 8.056, "b": 15.953, "c": 3.544, "beta": 101.28}, "sites": [["Ca", "4b", 0, 0.1126, 0], ["Ca", "4b", 0.1228, 0.3172, 0.329], ["Gd", "2a", 0.3591, 0, 0.6722], ["B", "2a", 0.7341, 0, 0.3732], ["B", "4b", 0.3099, 0.1943, 0.7556], ["O", "2a", 0.185, 0, 0.0919], ["O", "2a", 0.5597, 0, 0.2755], ["O", "4b", 0.1523, 0.1717, 0.5576], ["O", "4b", 0.3203, 0.4251, 0.4218], ["O", "4b", 0.3287, 0.2688, 0.9527], ["O", "4b", 0.4481, 0.1427, 0.7522]], "relaxed_in": "r²SCAN+D4", "starting_structure": "a measured one from the Crystallography Open Database"}, "notes_on_the_results": {"notes": ["Electronic permittivity ε∞, with the ions held: 2.94 along b, and from 2.85 to 2.97 in the plane of a and c, with a mean of 2.92. Well below the gap and above the vibrations, the mean gives a refractive index of 1.709, and the birefringence is 0.036.", "Born charges in e, as means over directions, with their range over an element's sites: Ca +2.39 to +2.44, Gd +3.76, B +1.94 to +2.11, O −2.36 to −1.86.", "Static permittivity, with the ions free and the cell held: 11.6 along b, and from 8.35 to 10.6 in the plane of a and c, with a mean of 10.2. Of the 7.28 that the ions add to the mean, 1.10 comes from the vibration at 131 cm⁻¹ (kinetic energy 52% O and 37% Ca), 0.71 from that at 323 cm⁻¹ (56% O and 36% Ca) and 0.64 from that at 254 cm⁻¹ (75% O and 14% Ca). The lowest vibration that adds 0.1 or more is at 95 cm⁻¹ (53% Gd, 26% O and 18% Ca), and adds 0.34. The polar vibrations' mean frequency, weighted by what each adds and taken over inverse squares, is 186 cm⁻¹.", "Optical vibrations at Γ, without the longitudinal shift, run from 42 to 1356 cm⁻¹, and number 51. The lowest one's kinetic energy is 49% O, 28% Ca and 23% Gd, and the highest one's 70% B and 30% O. With the field that a long polar wave brings, the highest frequency in any direction is 1367 cm⁻¹.", "For comparison, the crystal was relaxed again and calculated wholly in PBEsol, without dispersion forces. Its volume there is 0.5% smaller. That gives a mean electronic permittivity of 3.31 and a static one of 11.4, with the lowest vibration at 37 cm⁻¹."]}, "run_times": {"this_calculation": ["Our DFT code, r²SCAN+D4 finite-difference Γ-point phonons with their ground state (36 atoms, 24 k-points, spin-polarised): 1.7 h on 16 vCPUs (Intel Xeon).", "Our DFT code, r²SCAN+D4 single point with Berry-phase polarisation, 59 runs (36 atoms, 4×4×4 k-mesh, spin-polarised): 2.1 to 8.5 min each on 16 vCPUs, summing to 4.7 h.", "Our DFT code, r²SCAN+D4 single point with Berry-phase polarisation, with its SCF unconverged, 3 runs (36 atoms, 4×4×4 k-mesh, spin-polarised): 35 to 54 min each on 16 vCPUs, summing to 2.3 h.", "Our DFT code, HSE06 single point (36 atoms, 6 k-points, spin-polarised): 3.3 min on 16 vCPUs (Intel Xeon).", "Our DFT code, HSE06 DFPT permittivity and Born charges with their ground state (36 atoms, 6 k-points, spin-polarised): 8.5 min on 32 vCPUs (Intel Xeon).", "Our DFT code, PBEsol single point (36 atoms, 24 k-points, spin-polarised): 31 s on 4 vCPUs (Intel Xeon).", "Our DFT code, PBEsol single point (36 atoms, 90 k-points, spin-polarised): 2.0 min on 16 vCPUs (Intel Xeon).", "Our DFT code, PBEsol relaxation (36 atoms, 24 k-points, spin-polarised, 8 steps): 2.9 min on 16 vCPUs (Intel Xeon).", "Our DFT code, PBEsol single point with band energies, 2 runs (36 atoms, 90 k-points, spin-polarised): 1.8 min (bands at 27 k-points) and 2.3 min (bands at 67 k-points) on 16 vCPUs (Intel Xeon).", "Our DFT code, PBEsol DFPT Γ-point phonons, permittivity and Born charges with their ground state (36 atoms, 24 k-points, spin-polarised): 67 min on 16 vCPUs (AMD EPYC).", "Together these used 167 vCPU-hours."]}}